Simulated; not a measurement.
{"formula": "NbFe2Ir", "space_group": "P4/mmm", "property": "orbital make-up of the electronic states", "method": {"name": "r²SCAN, with Löwdin's projections of the states", "program": "our DFT code", "known_error": "In our tests on 61 crystals, our DFT code and VASP agreed within 0.05 eV on a centre and 1 point on a share nine times in ten, but another choice of orbitals often changes a share by 10 to 60% of itself, and typically moves a centre by 0.1 eV, or by 0.3 for an early metal's d and 0.7 for a metal's p."}, "notes": ["Our DFT code projects the states on free atoms' orbitals, made orthogonal by Löwdin's method, and our own script averages over energy, so counts and shares are approximate.", "A shell's centre is the mean energy of the middle 80% of its filled states, over all its element's atoms, and its marks are the means around their 10% and 90% points. Its count includes its share of the bonds, so a formally empty shell has one too.", "Energies are from the Fermi level, and states are counted down to −12 eV, or −17 for Nb 4d. A shell may have gaps between its marks, so its centre is a mean and needn't be a level. Weight in a distant band can pull a mark far out, and the centre too.", "Densities of states are of both spins, and are converged to about 5%, except beside narrow peaks and in dips. Those at the Fermi level are averaged over about 0.1 eV, so beside a steep edge they take in its tail.", "The rest of the states lies in shells that aren't named, such as most elements' outer s, or in no orbital, as between the atoms. Most metals' empty p shells aren't projected on, so their neighbours' counts and shares take in part of that weight.", "These states are calculated without spin–orbit coupling, which would split Ir 5d.", "The remaining notes are on the crystal's structure and ground state.", "r²SCAN puts the magnetic metals Cr, Fe and Co too low in energy beside many of their compounds, so one that has been made can seem unstable, most of all where that element is among its competing phases.", "r²SCAN can give a metal moments that are too large, or that the real one lacks, and can choose the wrong order."], "structure": {"cell": {"a": 3.871, "c": 3.663}, "sites": [["Nb", "1a", 0, 0, 0], ["Fe", "2e", 0, 0.5, 0.5], ["Ir", "1c", 0.5, 0.5, 0]], "relaxed_in": "r²SCAN", "starting_structure": "a calculated one from the Alexandria database"}, "values": {"filled_shells": {"Nb 4d": {"electrons_per_atom": 4.4, "centre_eV": -2.92, "lower_mark_eV": -5.5, "upper_mark_eV": -0.6}, "Fe 3d": {"electrons_per_atom": 6.7, "centre_eV": -2.64, "lower_mark_eV": -4.7, "upper_mark_eV": -0.7}, "Ir 5d": {"electrons_per_atom": 8.0, "centre_eV": -3.56, "lower_mark_eV": -5.3, "upper_mark_eV": -1.4}}, "states_at_the_fermi_level_per_eV_per_atom": 0.64, "mean_states_per_eV_per_atom_in_ranges_from_the_fermi_level": {"−1.5 to 0 eV": 1.06, "−0.3 to 0 eV": 0.72, "0 to 0.3 eV": 0.61, "0 to 1.5 eV": 0.78}, "shares_at_the_fermi_level_percent": {"Fe 3d": 54, "Nb 4d": 22, "Ir 5d": 12, "the rest": 12}, "states_at_the_fermi_level_per_eV_per_atom_of_its_element": {"Nb 4d": 0.57, "Fe 3d": 0.7, "Ir 5d": 0.31}}, "ground_state": {"method": "r²SCAN", "program": "our DFT code", "energy_above_hull_meV_per_atom": 121, "magnetic_order": "antiferromagnetic"}, "notes_on_the_results": {"notes": ["Within 1.5 eV of the Fermi level the density of states, per eV and atom and averaged over about 0.1 eV, is highest (1.33) at −0.85 eV. Within 1.5 eV of the Fermi level it is lowest (0.58) at +0.25 eV."]}, "run_times": {"this_property": ["Our DFT code, r²SCAN single point with density of states (4 atoms, 810 k-points, 5,202-point k-mesh for the density of states, spin-polarised): 29 s on 16 vCPUs (AMD EPYC)."]}}